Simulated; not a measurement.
{"title": "Diffusion of O through VC, as an interstitial", "series": ["Light impurities in VC, between the sites", "O in conducting carbides, between the sites"], "method": "Plane-wave PAW DFT in VASP 6.6.1, in a neutral periodic cell of the ideal crystal, of fixed size, with no spin–orbit coupling. The supercells have no spin, though PBEsol tested the guest's main structures for a moment. The learned potentials PET-MAD-S 1.6 and PET-OMAD-S 1.0 proposed structures and shaped the optimiser's steps, and give none of the values. r²SCAN relaxed them with quicker settings: a coarse 2×2×2 k-mesh, a smearing of 0.2 eV, a cutoff of 400 eV, and softer PAW datasets, some with fewer semicore shells. Those also gave the guest's force constants, by central differences with the host held still. Its final energies are single points at 500 eV, with the recommended or harder datasets, on a 5×5×5 mesh in the coarse mesh's density (Harris's energy), extrapolated from a smearing of 0.1 eV to none. For those each structure was given any symmetry that it had within 0.1 Å, and stretched to those datasets' lattice, which was relaxed at 800 eV. r²SCAN+rVV10, PBEsol and RPBE gave single points at those structures on the coarse mesh, stretched to each one's own lattice (for r²SCAN+rVV10 only to first order, by the pressure), and take r²SCAN's correction for the mesh and its force constants. Each relaxed its own gases and elements.", "search": "Between them the potentials found 26 forms and tried 184 paths. r²SCAN's runs on those that could matter numbered 44 for single points, 1 for relaxations and 5 for searches for saddles. Each new saddle that converged was followed down to its ends. Twenty random cases were searched again, harder and from another seed but with the same potentials. They gave no path that was over 0.02 eV (1%) lower. The guest may push out a host atom that stays near, but the crystal has no other defect. In a real film, grain boundaries are often much faster than the lattice.", "definitions": "A migration barrier is the highest saddle of the lowest path found on which the guest can travel without end in those directions, over its lowest form. Directions are on the conventional cell's three axes. The diffusivity is a lone interstitial's, from harmonic transition-state theory for each hop found, summed over the crystal's network of them. It counts only the guest's own vibrations, and leaves out the host's, tunnelling, recrossing, expansion, melting and changes of phase. The theory fails where a barrier is under a few kT, and an error of 0.1 eV is 0.75 decades at 400 °C. The activation energy and D₀ are those of the tangent to ln D against 1/kT. The permeability is the interstitials' steady flux times a film's thickness, with 1 bar of each named gas on one side and no guest on the other. It assumes a dilute solution, surfaces in equilibrium with the gases, and that no compound of the guest forms, so under a reactive gas it's only a coefficient, to be scaled down to the guest's real activity. A relaxation volume is the defect's swelling of the crystal at a fixed shape: the rise in the cell's pressure times its volume, over the bulk modulus for an even scaling of the perfect crystal. A free crystal's can differ much where the crystal is anisotropic or its atoms shift under pressure, and a small one even in sign. The strain energy is roughly what the even swelling would release, and hasn't been taken off.", "known_errors": "The main method was set against measurements of B, C, N or O in compounds: 1 of its activation energies was off by 8% (0.17 eV too high). That had too few cases for a verdict. Any other quantity here is unchecked. In tests, a still finer mesh moved barriers by up to 0.04 eV (3%) in eight cases, harder datasets at 600 eV by up to 0.01 eV (1%) in six, and a self-consistent density by as much in five. The fine mesh's own correction can be 0.2 eV (about 10%), so the path that the coarse one chose may not be quite the lowest. The cell's size wasn't tested. Relaxation volumes come from the coarse mesh, and were up to 12% off for five interstitials, and probably about 20% for copper's vacancy, though one doubtful test gave 50%. A hop that seemed to lie well under the highest had only one single point, which can miss its top.", "doubts": ["In tests with spin in another program, r²SCAN gave this crystal moments, alone or around a vacancy, which are probably an error of that functional. These runs leave them out.", "Some of these results are doubtful; see the notes after them."], "host": {"name": "VC", "structure": "rock salt", "space_group": "Fm-3m (225)", "r²SCAN lattice constants, Å": [4.147, 4.147, 4.147], "r²SCAN bulk modulus, under a uniform stretch with no relaxation, GPa": 322, "supercell": "128 sites, about 12 Å or more from their images", "formation energy, eV per atom": {"r²SCAN": -0.58, "r²SCAN+rVV10": -0.59, "PBEsol": -0.53, "RPBE": -0.48}, "r²SCAN mean Bader charges, e": {"V": 1.58, "C": -1.58}}, "traps": "In r²SCAN, the C vacancy binds this guest by 3.07 eV. In r²SCAN, the V vacancy binds this guest by 3.68 eV. That vacancy isn't a plain one: when alone a host atom leaves its site, and with the guest a host atom leaves its site. With vacancies in equilibrium, r²SCAN has at most about 10^-26 of the guests as interstitials at 400 °C. So a measured diffusivity would be that much lower, unless the guest moves faster with vacancies, which wasn't calculated. Such traps lower the effective diffusivity, but not the steady permeation by interstitials.", "values": {"migration barrier in all three dimensions, eV": {"static": {"r²SCAN": 3.94, "r²SCAN+rVV10": 3.91, "PBEsol": 3.83, "RPBE": 3.52}, "with zero-point energies": {"r²SCAN": 3.95, "r²SCAN+rVV10": 3.92, "PBEsol": 3.83, "RPBE": 3.53}}, "agreement": "r²SCAN, r²SCAN+rVV10, PBEsol and RPBE put the lowest static barrier from 3.52 to 3.94 eV, a spread of 11% of r²SCAN's value.", "diffusivity": {"log₁₀ D, with D in m²/s": {"100 °C": {"r²SCAN": -60.7, "r²SCAN+rVV10": -60.3, "PBEsol": -58.6, "RPBE": -54.6}, "400 °C": {"r²SCAN": -36.8, "r²SCAN+rVV10": -36.7, "PBEsol": -35.5, "RPBE": -33.3}, "800 °C": {"r²SCAN": -25.7, "r²SCAN+rVV10": -25.7, "PBEsol": -24.7, "RPBE": -23.5}}, "activation energy at 400 °C, eV": {"r²SCAN": 3.97, "r²SCAN+rVV10": 3.92, "PBEsol": 3.85, "RPBE": 3.54}, "log₁₀ D₀ at 400 °C, with D₀ in m²/s": {"r²SCAN": -7.1, "r²SCAN+rVV10": -7.4, "PBEsol": -6.7, "RPBE": -6.8}}, "log₁₀ of the permeability, in atoms m⁻¹ s⁻¹": {"under O₂": {"100 °C": {"r²SCAN": -38.7, "r²SCAN+rVV10": -37.6, "PBEsol": -36.6, "RPBE": -37.1}, "400 °C": {"r²SCAN": -13.4, "r²SCAN+rVV10": -12.9, "PBEsol": -12.0, "RPBE": -12.3}, "800 °C": {"r²SCAN": -1.5, "r²SCAN+rVV10": -1.3, "PBEsol": -0.5, "RPBE": -0.8}}, "under H₂O and H₂": {"100 °C": {"r²SCAN": -66.9, "r²SCAN+rVV10": -65.9, "PBEsol": -66.9, "RPBE": -63.8}, "400 °C": {"r²SCAN": -27.9, "r²SCAN+rVV10": -27.4, "PBEsol": -27.6, "RPBE": -26.0}, "800 °C": {"r²SCAN": -9.6, "r²SCAN+rVV10": -9.4, "PBEsol": -9.3, "RPBE": -8.3}}}}, "the lowest form, in r²SCAN": {"form": "The guest is on a site of C, 0.21 Å from its centre. An atom of C (2.4 Å from the guest) lies off the sites, or shares one.", "guest's nearest atoms' distances, Å": {"V": [2.09, 2.09, 2.09, 2.36, 2.36, 2.36], "C": [2.4]}, "guest's Bader charge, e": -1.3, "guest's Bader volume, Å³": 9.8, "quanta of the guest's vibrations, meV": [39, 39, 50], "relaxation volume, Å³": 8.9, "strain energy of the fixed cell, eV": 0.07, "atoms around the guest (x y z from it, Å)": "V -2.09 -0.10 0.10; V 0.10 2.09 0.10; V 0.10 -0.10 -2.09; V 0.01 -0.01 2.36; V 0.01 -2.36 0.01; V 2.36 -0.01 0.01; C 1.38 -1.38 1.38; C -1.97 1.97 0.11; C -1.97 -0.11 -1.97; C 0.11 1.97 -1.97; C -1.98 -0.11 2.19; C -1.98 -2.19 0.11; C 0.11 1.98 2.19; C 0.11 -2.19 -1.98; C 2.19 -0.11 -1.98; C 2.19 1.98 0.11; C 0.27 -2.12 2.12; C 2.12 -2.12 0.27; C 2.12 -0.27 2.12; V -1.96 1.96 -1.96; V -1.93 1.93 2.19; V -1.93 -2.19 -1.93"}, "the highest saddle for travel in all three dimensions, in r²SCAN": {"on a hop in which": "the guest moves 0.95 Å", "form": "The guest lies 1.55 Å from the nearest site, which is one of C.", "guest's nearest atoms' distances, Å": {"C": [1.81, 2.11, 2.11, 2.11], "V": [1.91, 1.91, 1.91, 2.05]}, "guest's Bader charge, e": -1.01, "guest's Bader volume, Å³": 6.8, "quanta of the guest's vibrations across the path, meV": [72, 72], "relaxation volume, Å³": 10.8, "strain energy of the fixed cell, eV": 0.1, "atoms around the guest (x y z from it, Å)": "C -1.04 1.04 -1.04; V 1.29 1.00 -1.00; V -1.00 -1.29 -1.00; V -1.00 1.00 1.29; V 1.18 -1.18 1.18; C 1.31 -1.31 -1.01; C 1.31 1.01 1.31; C -1.01 -1.31 1.31; V -0.92 0.92 -2.99; V -0.92 2.99 -0.92; V -2.99 0.92 -0.92; C -0.90 2.98 1.19; C -0.90 -1.19 -2.98; C -2.98 0.90 1.19; C -2.98 -1.19 -0.90; C 1.19 0.90 -2.98; C 1.19 2.98 -0.90; V 1.20 -1.20 -2.97; V 1.20 2.97 1.20; V -2.97 -1.20 1.20"}, "path": {"about": "These hops can be repeated without end, with any steps between forms that differ by under 0.35 Å, which are taken to have no barrier and aren't listed. Energies here are r²SCAN's with the quicker settings, which can be 0.1 eV or more off, over form A, which is the lowest. A form with no energy wasn't fully relaxed in DFT, and its shape may be a learned potential's.", "forms": {"A": {"energy, eV": 0.0, "form": "The guest is on a site of C, 0.21 Å from its centre. An atom of C (2.4 Å from the guest) lies off the sites, or shares one.", "guest's nearest atoms' distances, Å": {"V": [2.09, 2.09, 2.09, 2.36, 2.36, 2.36], "C": [2.4]}}, "B": {"energy, eV": null, "form": "The guest lies 0.83 Å from the nearest site, which is one of C. Site with no atom of its own within 0.7 Å: C (0.8 Å from the guest). An atom of C (1.3 Å from the guest) lies off the sites, or shares one.", "guest's nearest atoms' distances, Å": {"C": [1.29]}}, "C": {"energy, eV": null, "form": "The guest lies 1.78 Å from the nearest site, which is one of V.", "guest's nearest atoms' distances, Å": {"V": [1.91, 1.91, 1.91, 1.91], "C": [2.04, 2.05, 2.05, 2.07]}}}, "hops": [{"from": "A", "to": "B", "top, eV": null, "note": "No saddle was shown to join these forms. The path is a learned potential's or a straight one, which DFT checked only by single points."}, {"from": "B", "to": "C", "in which": "the guest moves 0.95 Å", "top, eV": 3.95}, {"from": "C", "to": "B", "in which": "the guest moves 0.95 Å", "top, eV": 3.95}, {"from": "B", "to": "A", "top, eV": null, "note": "No saddle was shown to join these forms. The path is a learned potential's or a straight one, which DFT checked only by single points."}, {"from": "A", "to": "A", "top, eV": null, "note": "No saddle was shown to join these forms. The path is a learned potential's or a straight one, which DFT checked only by single points."}]}, "notes_on_the_results": {"doubts": ["So high a barrier has many rival paths, and may be too high."]}, "run_times": ["a perfect crystal, relaxed in r²SCAN in VASP, 4 runs (1 to 2 atoms): 64 to 152 s each on 32 vCPUs (AMD EPYC, Intel Xeon).", "a perfect crystal, relaxed in PBEsol in VASP, 3 runs (1 to 2 atoms): 40 to 49 s each on 32 vCPUs (AMD EPYC).", "a perfect crystal, relaxed in RPBE in VASP, 3 runs (1 to 2 atoms): 35 to 57 s each on 32 vCPUs (AMD EPYC, Intel Xeon).", "a perfect crystal, relaxed in r²SCAN+rVV10 in VASP, 3 runs (1 to 2 atoms): 68 to 111 s each on 32 vCPUs (AMD EPYC).", "a reference gas, relaxed in r²SCAN in VASP, with its vibrations, 3 runs (2 to 3 atoms): 197 to 478 s each on 16 vCPUs (AMD EPYC).", "a reference gas, relaxed in PBEsol in VASP, with its vibrations, 3 runs (2 to 3 atoms): 195 to 297 s each on 16 vCPUs (AMD EPYC, Intel Xeon).", "a reference gas, relaxed in RPBE in VASP, with its vibrations, 3 runs (2 to 3 atoms): 90 to 297 s each on 16 vCPUs (AMD EPYC, Intel Xeon).", "a reference gas, relaxed in r²SCAN+rVV10 in VASP, with its vibrations, 3 runs (2 to 3 atoms): 550 to 1,077 s each on 16 vCPUs (AMD EPYC).", "single points in r²SCAN and r²SCAN+rVV10 in VASP, with Bader charges by critic2, and r²SCAN's levels on the fine mesh, 5 runs (128 to 129 atoms): 4,528 to 11,105 s each on 32 vCPUs (AMD EPYC, Intel Xeon).", "a PBEsol single point in VASP, on the coarse mesh, 5 runs (128 to 129 atoms): 987 to 1,564 s each on 16 vCPUs (AMD EPYC, Intel Xeon).", "a RPBE single point in VASP, on the coarse mesh, 5 runs (128 to 129 atoms): 1,138 to 1,527 s each on 16 vCPUs (AMD EPYC, Intel Xeon).", "a search for forms and paths with the learned potential PET-MAD-S 1.6, which only proposes structures (129 atoms): 5,095 s on 8 vCPUs (Intel Xeon).", "a search for forms and paths with the learned potential PET-OMAD-S 1.0, which only proposes structures (129 atoms): 3,804 s on 8 vCPUs (AMD EPYC).", "the choice of the next runs, with any further paths from the learned potential PET-MAD-S 1.6, 11 runs: 3 to 11 s each on 4 vCPUs (AMD EPYC, Intel Xeon).", "a r²SCAN single point in VASP, to screen a proposed structure, 44 runs (129 atoms): 676 to 1,555 s each on 16 vCPUs (AMD EPYC, Intel Xeon).", "a r²SCAN relaxation in VASP, with the guest's force constants (129 atoms): 7,401 s on 32 vCPUs (AMD EPYC).", "a r²SCAN search for a saddle in VASP, with the guest's force constants and a descent to its ends, 4 runs (129 atoms): 8,401 to 12,077 s each on 32 vCPUs (AMD EPYC, Intel Xeon).", "a r²SCAN search for a saddle in VASP, from an elastic band, with the guest's force constants and a descent to its ends (129 atoms): 24,316 s on 32 vCPUs (AMD EPYC).", "PBEsol single points in VASP, with and without spin, 2 runs (129 atoms): 1,880 to 2,800 s each on 16 vCPUs (AMD EPYC, Intel Xeon)."]}